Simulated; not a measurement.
{"material": "amorphous SiO₂/largely crystalline HfO₂ with an oxide layer of 50% Po and 50% Th", "family": "dipole layers between amorphous silica and largely crystalline hafnia", "design": {"dopant": "Th", "codopant": "Po", "share": 50}, "added_cations_1e14_per_cm2": {"Po": 3.63, "Th": 3.63}, "method": "Learned potentials made this structure. NEP89 quenched the two films, and PET-MAD relaxed them, and then, with every mass set to 25 u, melted the middle of the stack at 5000 K, held it at 3200 K for 4.5 ps, cooled it to 1400 K in 9 ps and then to 100 K, and relaxed it. r²SCAN at 500 eV (PAW, Γ point, dipole correction) then relaxed it for up to 12 steps, towards 0.12 eV/Å. Atoms tagged 0 stayed where the potentials put them, and those tagged 2 moved as one body. The undoped stacks' and crystalline oxides' values were calculated beforehand in the DFT code, with the same PAW files. A threshold shift is the vacuum step of a blank, which is the same stack with a layer of HfO₂, less this stack's.", "check_against_measurements": "This method missed its check: for six elements, differences between mean shifts were 0.32 V off, where 0.25 was allowed and predicting no change gives 0.44. That supports a large change's direction, and not its size. The other quantities are unchecked. No measured shift was compared for Po. No measured shift was compared for Th.", "limits": "There is no silicon channel, gate metal or fixed charge, and the layer was put at the interface by hand. The potentials have no explicit long-range electrostatics. PET-MAD's energies favour large dipoles more than r²SCAN's do, so it probably exaggerates differences between layers. The slab's free faces can set its gap. The melt's height is fixed by an assumed volume for each oxide, which the added thickness mostly repeats.", "note": "This is one small glass. Its step scatters from glass to glass by 0.6 to 1.2 V, depending on the layer, so only the mean of many is a prediction. A state's shares are as the DFT code divides it among the atoms, and another division would give other shares.", "zero_of_the_shifts": "The blank only adds HfO₂ to HfO₂, which should shift nothing, yet its vacuum step lies 0.26 ± 0.05 V from that of the stack with no layer, for an unknown cause. So the zero of these shifts is unsure by about that much, and those from the blank were mostly more negative than the measured ones.", "threshold_shift_of_all_cells_V": {"mean": -0.834, "standard_error": 0.07, "cells": 127, "mean_from_the_stack_with_no_layer": -0.569}, "r2SCAN": {"vacuum_step_hafnia_less_silica_eV": -0.725, "slab_gap_eV": 3.587, "highest_filled_state_shares": {"O": 0.94, "Si": 0.0, "Hf": 0.04, "Th": 0.01, "Po": 0.01}, "lowest_empty_state_shares": {"O": 0.48, "Si": 0.02, "Hf": 0.02, "Th": 0.04, "Po": 0.45}, "threshold_shift_V": -0.614, "largest_force_left_eV_per_angstrom": 0.701, "dopants": {"Po": {"effective_coordination_number": 3.87, "oxygen_bond_angstrom": 2.085, "share_of_its_oxygens_on_Si": 0.57, "share_of_its_oxygens_on_Hf": 0.14}, "Th": {"effective_coordination_number": 6.0, "oxygen_bond_angstrom": 2.358, "share_of_its_oxygens_on_Si": 0.15, "share_of_its_oxygens_on_Hf": 0.75}}, "Si_O_Si_bridges": 41, "oxygens_on_one_Si": 14, "O_O_bonds": 0}, "structure_from_the_learned_potentials": {"cell_angstrom": [10.5, 10.5, 30.0], "elements": "O Si O O O O Si O O O Si O O O Si O O Si O Si O Si O O O Si O Si Si O Si Si O O O O Si O O O O O Si O O O O O Si Si Si Si O O O O O O O O Si O O Si Si Si O O Si O Si O Hf O O O Hf Hf Hf O O O Hf Hf O O O Hf Hf O O Hf O O O O Hf O O Hf Hf Hf O O O O O O Hf O Hf O O O O O Hf O Hf Hf O Hf O Hf O O O O O O Hf O Hf O O O O O Hf Hf O O O O O O O O O O Th Th Th O Po O O O Th O Po O Po O Po O O O", "tags": "101011110110010110111010100010111101110000100001001010100100000101101100222222211122122112121111122112221122211121212121212121212211221212111211111111111111111111111111", "positions_angstrom": [[3.159, 0.667, 11.426], [9.276, 6.598, 8.915], [0.825, 10.457, 10.412], [2.996, 5.014, 5.198], [7.216, 1.824, 11.518], [0.738, 7.121, 15.535], [0.42, 5.476, 12.548], [1.371, 2.408, 11.032], [1.563, 6.036, 6.929], [8.586, 6.331, 10.338], [10.069, 10.105, 11.404], [9.256, 2.443, 7.483], [2.486, 1.594, 8.923], [7.431, 7.594, 12.608], [8.118, 1.306, 7.372], [6.028, 10.323, 10.472], [4.227, 5.707, 12.11], [5.619, 5.34, 8.469], [4.27, 8.905, 12.044], [2.005, 1.069, 10.383], [4.313, 1.149, 18.829], [3.418, 9.474, 7.452], [2.519, 4.708, 10.299], [8.483, 7.932, 8.397], [9.997, 9.547, 18.453], [4.455, 5.193, 5.901], [5.246, 6.572, 5.539], [1.819, 4.564, 6.266], [3.897, 10.394, 12.62], [4.248, 5.209, 7.559], [6.697, 2.774, 15.709], [1.17, 3.8, 10.282], [10.12, 8.581, 11.974], [10.035, 10.339, 15.883], [0.328, 7.123, 8.862], [7.033, 5.149, 12.112], [0.644, 5.511, 15.486], [3.281, 7.214, 10.084], [0.644, 3.569, 8.77], [4.739, 2.2, 7.615], [10.146, 8.079, 6.487], [4.772, 8.794, 6.876], [8.14, 6.377, 11.871], [6.522, 4.073, 7.95], [7.016, 1.912, 6.338], [3.622, 9.763, 9.055], [6.17, 6.789, 7.997], [3.123, 10.135, 14.007], [5.922, 2.996, 6.859], [5.887, 7.631, 6.624], [7.342, 0.714, 10.315], [8.675, 8.676, 6.971], [1.976, 3.921, 19.063], [8.685, 10.321, 7.02], [8.739, 10.438, 10.546], [0.257, 4.085, 6.162], [2.465, 3.141, 6.787], [9.44, 6.074, 12.846], [2.119, 8.528, 7.305], [7.323, 1.287, 8.786], [10.026, 3.853, 7.616], [3.101, 0.407, 6.719], [5.366, 3.873, 5.599], [5.525, 4.814, 11.617], [0.922, 7.451, 7.368], [6.117, 2.067, 12.685], [5.211, 3.325, 12.149], [9.201, 5.213, 8.016], [2.917, 6.065, 11.111], [5.494, 5.168, 10.038], [3.167, 1.871, 7.467], [7.318, 8.254, 6.133], [9.7, 2.426, 23.272], [8.346, 9.43, 24.733], [3.095, 5.926, 24.743], [8.345, 5.926, 24.734], [9.713, 5.925, 23.266], [7.044, 4.174, 24.372], [9.713, 9.428, 23.264], [9.419, 6.302, 21.059], [7.368, 0.368, 18.827], [8.579, 8.49, 14.907], [1.798, 7.676, 24.373], [7.05, 7.677, 24.364], [6.788, 9.5, 21.254], [8.287, 0.69, 22.782], [5.896, 2.428, 24.801], [0.489, 2.626, 19.738], [7.27, 7.579, 20.893], [3.037, 4.169, 22.791], [9.538, 9.434, 21.124], [1.791, 0.678, 24.38], [9.519, 2.303, 21.11], [1.723, 8.001, 19.775], [6.801, 5.574, 20.537], [2.137, 9.302, 17.342], [1.901, 7.297, 17.556], [0.643, 2.426, 24.802], [5.566, 4.174, 22.988], [6.159, 1.976, 18.612], [3.319, 3.988, 20.637], [4.461, 5.927, 23.27], [0.317, 4.174, 22.989], [5.905, 5.932, 24.792], [3.916, 9.537, 21.09], [7.01, 2.26, 20.488], [3.049, 7.679, 22.788], [5.565, 0.68, 22.988], [4.449, 2.428, 23.279], [3.501, 6.558, 18.57], [3.167, 0.842, 20.566], [3.997, 5.824, 21.19], [5.906, 9.425, 24.794], [5.496, 7.65, 19.75], [5.576, 7.678, 22.976], [9.577, 4.11, 19.231], [7.044, 0.679, 24.371], [4.645, 5.074, 16.282], [4.46, 9.428, 23.272], [0.738, 0.286, 17.452], [3.087, 2.429, 24.761], [3.566, 7.645, 20.443], [8.288, 4.168, 22.784], [8.064, 4.022, 20.567], [0.654, 5.93, 24.796], [1.919, 2.528, 21.14], [3.094, 9.43, 24.744], [4.398, 2.392, 21.18], [0.317, 0.681, 22.989], [3.036, 0.69, 22.793], [8.897, 3.594, 17.331], [5.991, 9.913, 16.537], [1.792, 4.174, 24.379], [8.337, 2.428, 24.752], [2.016, 5.17, 16.343], [0.328, 7.677, 22.979], [1.497, 0.822, 19.365], [8.3, 7.679, 22.779], [8.062, 0.334, 20.752], [10.177, 7.79, 19.798], [9.879, 4.78, 16.117], [0.653, 9.424, 24.795], [7.719, 1.939, 16.722], [4.626, 3.88, 18.953], [10.327, 2.144, 17.787], [0.882, 4.871, 13.984], [5.189, 0.795, 13.031], [0.114, 4.541, 11.269], [7.06, 7.146, 16.732], [3.494, 7.728, 16.041], [5.792, 5.902, 18.304], [8.052, 9.338, 17.184], [3.209, 3.341, 17.223], [5.279, 2.372, 16.484], [7.502, 6.676, 14.714], [7.278, 4.264, 15.948], [6.748, 2.432, 14.135], [5.542, 7.107, 14.322], [3.937, 10.149, 16.112], [7.2, 3.881, 18.536], [4.942, 8.584, 10.165], [10.11, 0.365, 12.892], [3.806, 6.201, 14.805], [8.13, 7.877, 19.158], [10.436, 9.166, 14.088], [1.689, 6.426, 12.134], [2.385, 1.365, 16.548], [0.123, 6.763, 18.177]]}, "structure_after_r2SCAN": {"cell_angstrom": [10.5, 10.5, 30.0], "elements": "O Si O O O O Si O O O Si O O O Si O O Si O Si O Si O O O Si O Si Si O Si Si O O O O Si O O O O O Si O O O O O Si Si Si Si O O O O O O O O Si O O Si Si Si O O Si O Si O Hf O O O Hf Hf Hf O O O Hf Hf O O O Hf Hf O O Hf O O O O Hf O O Hf Hf Hf O O O O O O Hf O Hf O O O O O Hf O Hf Hf O Hf O Hf O O O O O O Hf O Hf O O O O O Hf Hf O O O O O O O O O O Th Th Th O Po O O O Th O Po O Po O Po O O O", "tags": "101011110110010110111010100010111101110000100001001010100100000101101100222222211122122112121111122112221122211121212121212121212211221212111211111111111111111111111111", "positions_angstrom": [[3.124, 0.769, 11.381], [9.276, 6.598, 8.915], [0.747, 10.573, 10.326], [2.996, 5.014, 5.198], [7.192, 1.885, 11.471], [0.799, 7.931, 14.948], [0.335, 5.738, 12.487], [1.339, 2.491, 11.034], [1.563, 6.036, 6.929], [8.518, 6.251, 10.274], [10.003, 10.31, 11.363], [9.256, 2.443, 7.483], [2.486, 1.594, 8.923], [7.293, 7.875, 12.201], [8.118, 1.306, 7.372], [5.928, 10.42, 10.466], [4.145, 5.832, 12.099], [5.619, 5.34, 8.469], [4.16, 9.021, 12.024], [1.952, 1.155, 10.367], [4.074, 2.069, 18.392], [3.418, 9.474, 7.452], [2.473, 4.78, 10.282], [8.483, 7.932, 8.397], [9.447, 11.12, 18.465], [4.455, 5.193, 5.901], [5.246, 6.572, 5.539], [1.819, 4.564, 6.266], [3.864, 10.54, 12.589], [4.248, 5.209, 7.559], [6.533, 3.435, 15.416], [1.121, 3.883, 10.301], [10.231, 8.927, 12.184], [9.66, 11.192, 15.749], [0.328, 7.123, 8.862], [6.92, 5.34, 12.172], [0.454, 6.383, 15.27], [3.325, 7.256, 9.996], [0.644, 3.569, 8.77], [4.739, 2.2, 7.615], [10.146, 8.079, 6.487], [4.772, 8.794, 6.876], [8.014, 6.534, 11.778], [6.522, 4.073, 7.95], [7.016, 1.912, 6.338], [3.622, 9.763, 9.055], [6.17, 6.789, 7.997], [3.024, 10.344, 13.948], [5.922, 2.996, 6.859], [5.887, 7.631, 6.624], [7.287, 0.734, 10.31], [8.675, 8.676, 6.971], [1.856, 4.911, 18.726], [8.685, 10.321, 7.02], [8.645, 10.381, 10.496], [0.257, 4.085, 6.162], [2.465, 3.141, 6.787], [9.346, 6.338, 12.73], [2.119, 8.528, 7.305], [7.323, 1.287, 8.786], [10.026, 3.853, 7.616], [3.101, 0.407, 6.719], [5.366, 3.873, 5.599], [5.452, 4.94, 11.63], [0.922, 7.451, 7.368], [6.102, 2.197, 12.624], [5.17, 3.429, 12.089], [9.201, 5.213, 8.016], [2.868, 6.16, 11.047], [5.468, 5.238, 10.037], [3.167, 1.871, 7.467], [7.318, 8.254, 6.133], [9.59, 3.407, 22.887], [8.235, 10.411, 24.347], [2.985, 6.907, 24.357], [8.235, 6.906, 24.349], [9.603, 6.906, 22.88], [6.934, 5.154, 23.986], [9.603, 10.408, 22.878], [9.445, 7.095, 20.693], [6.878, 1.248, 18.598], [8.498, 9.17, 14.709], [1.688, 8.656, 23.987], [6.94, 8.657, 23.978], [6.732, 10.632, 20.966], [8.177, 1.671, 22.397], [5.785, 3.409, 24.415], [0.367, 3.66, 19.35], [6.854, 8.734, 20.638], [2.927, 5.149, 22.406], [9.496, 10.384, 20.834], [1.68, 1.659, 23.994], [9.43, 3.291, 20.717], [1.452, 8.935, 19.448], [6.664, 6.638, 20.2], [1.737, 10.262, 16.967], [1.662, 8.252, 17.337], [0.533, 3.407, 24.416], [5.456, 5.155, 22.602], [5.953, 3.006, 18.383], [3.187, 4.969, 20.266], [4.351, 6.907, 22.884], [0.207, 5.154, 22.604], [5.795, 6.912, 24.407], [3.706, 10.515, 20.702], [7.009, 3.322, 20.082], [2.939, 8.659, 22.403], [5.455, 1.661, 22.602], [4.339, 3.408, 22.894], [3.196, 7.432, 18.42], [3.003, 1.835, 20.189], [3.935, 6.791, 20.827], [5.796, 10.406, 24.408], [5.206, 8.732, 19.425], [5.466, 8.659, 22.59], [9.446, 5.142, 18.811], [6.934, 1.66, 23.986], [4.327, 6.034, 15.813], [4.35, 10.409, 22.886], [0.423, 1.32, 17.175], [2.976, 3.41, 24.375], [3.291, 8.605, 20.184], [8.178, 5.148, 22.398], [7.997, 5.158, 20.208], [0.544, 6.911, 24.411], [1.788, 3.524, 20.78], [2.984, 10.41, 24.358], [4.296, 3.357, 20.743], [0.207, 1.661, 22.603], [2.926, 1.671, 22.408], [8.664, 4.613, 16.972], [5.835, 10.774, 16.198], [1.682, 5.154, 23.993], [8.227, 3.409, 24.366], [1.581, 6.167, 16.425], [0.218, 8.658, 22.594], [1.339, 1.854, 18.988], [8.19, 8.659, 22.393], [8.1, 1.355, 20.245], [9.912, 8.768, 19.618], [9.484, 6.036, 15.792], [0.543, 10.404, 24.41], [7.459, 2.854, 16.67], [4.454, 4.801, 18.523], [10.231, 3.29, 17.31], [0.801, 5.371, 14.018], [5.144, 0.953, 13.018], [0.095, 4.635, 11.321], [6.968, 7.845, 16.575], [3.496, 8.664, 16.128], [5.505, 6.89, 18.069], [7.817, 10.245, 16.981], [2.97, 4.306, 16.799], [5.029, 3.215, 16.048], [7.404, 7.384, 14.584], [7.142, 4.932, 15.374], [6.798, 2.628, 14.021], [5.551, 8.194, 14.247], [3.766, 11.13, 16.031], [7.022, 5.008, 18.145], [4.935, 8.638, 10.2], [9.931, 0.839, 12.639], [3.737, 7.494, 14.537], [7.921, 8.923, 19.002], [10.373, 9.89, 14.099], [1.609, 6.628, 11.974], [2.137, 2.313, 16.159], [-0.321, 8.343, 17.631]]}, "run_times": ["melt and quench of 2 cells with the learned potential PET-MAD, 64 runs (168 atoms): 4,283 to 6,099 s each on 4 vCPUs (AMD EPYC).", "r²SCAN relaxation, 128 runs (168 atoms): 510 to 3,477 s each on 16 vCPUs (AMD EPYC, Intel Xeon).", "HSE06 single point, 4 runs (168 atoms): 760 to 1,526 s each on 16 vCPUs (AMD EPYC, Intel Xeon)."]}